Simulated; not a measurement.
{"formula": "Co9S8", "space_group": "Fm-3m", "property": "surface energy and work function", "of": {"face": "(1 1 0)", "termination": "half a plane of Co4S4, with Co5S4 at 1.77 Å beneath it as cut"}, "method": {"name": "r²SCAN on a slab", "program": "dft"}, "notes": ["The cut leaves half of one plane on each side, and a face that ends in a whole plane can have very different values.", "The cut breaks 12.0 Co–S (2.08 to 2.32 Å) bonds per nm², for the two new faces together.", "The slab is bare and stoichiometric. A learned potential (PET-OMat) chose its cut and starting positions, from which r²SCAN relaxed it.", "The remaining notes are on the crystal's structure and ground state.", "r²SCAN puts the magnetic metals Cr, Fe and Co too low in energy beside many of their compounds, so this crystal's energy above the hull may be too high."], "caution": "Some of these results are doubtful; see the notes after them.", "structure": {"cell": {"a": 9.724}, "sites": [["Co", "4a", 0, 0, 0], ["Co", "32f", 0.3738, 0.3738, 0.3738], ["S", "8c", 0.25, 0.25, 0.25], ["S", "24e", 0.2387, 0, 0]], "relaxed_in": "r²SCAN", "starting_structure": "a measured one from the Crystallography Open Database", "slab": {"atoms": 51, "thickness_A": 10.3, "surface_cell": {"a": 6.88, "b": 9.72, "gamma": 90.0}}}, "values": {"surface_energy_J_per_m2": null, "work_function_eV": null}, "ground_state": {"method": "r²SCAN", "program": "dft", "energy_above_hull_meV_per_atom": 50, "magnetic_order": "antiferromagnetic", "kind_of_order_is_decided_in_this_method": false}, "notes_on_the_results": {"notes": ["The slab, or the cell that it's set against, may not have kept the crystal's state of spins and orbitals. So its figures are unreliable, and none is given as a value.", "The remaining notes are on the crystal's structure and ground state.", "Its volume ends 6% smaller than in the measured structure from which it began, which is beyond the usual error.", "An atom of Co has a shortest bond of 2.32 Å, against 2.48 in the starting structure. So it may have ended in a lower spin state than the real crystal's, and then the structure, moments and gap aren't the real one's.", "Learned potentials relaxed some other structures of this formula and put them higher, and DFT didn't calculate them, so one may still be lower.", "The magnetic order is undecided, since the lowest states are too close to rank with confidence. DFT often gives a metal weak moments that the real one lacks, so this one's may not be real."], "on_the_method": {"known_error": "None applies, since it gives no value."}}, "run_times": {"this_property": ["The learned potential PET-OMat, first guess at the structure, which DFT may not use (17 atoms): 8 s on 4 vCPUs (Intel Xeon).", "The learned potential PET-OMat, screening and relaxations of candidate slabs, 4 runs: from 50 s (at most 96 atoms, 1 face) to 4.0 min (at most 96 atoms, 6 faces) on 16 vCPUs (AMD EPYC), summing to 8.4 min.", "r²SCAN relaxation in a fixed cell, 4 runs (spin-polarised, cell with vacuum): from 3.9 min (34 atoms, 36 k-points, 10 steps) to 28 min (68 atoms, 24 k-points, 12 steps) on 16 vCPUs (AMD EPYC), summing to 65 min.", "r²SCAN single point, 8 runs (spin-polarised): from 2.0 min (17 atoms, 896 k-points) to 11 min (34 atoms, 480 k-points) on 16 vCPUs (AMD EPYC), summing to 41 min.", "Together these used 31 vCPU-hours.", "These runs were for 4 cuts of its faces together."]}}